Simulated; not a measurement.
{"formula": "SrCu3Fe4O12", "space_group": "Im-3", "property": "surface energy and work function", "of": {"face": "(2 1 1)", "terminations": ["O, with O at 0.60 Å beneath it as cut", "O, with O at 0.44 Å and SrCuFe2 at 0.60 Å beneath it as cut"]}, "method": {"name": "r²SCAN on a slab", "program": "dft", "known_error": "In our r²SCAN tests on four faces of Fe and Ni, work functions were 0.25 to 1.0 eV too low, and Fe's mean surface energy matched measurement; other magnets' are untested."}, "notes": ["The slab was started in the crystal's magnetic order, and no other was tried at the face.", "The surface stress is rough: in our test on one face of a metal, it went from 0.8 to 1.9 N/m with the mesh and the thickness.", "The moments are sizes, for each element's outermost atoms, however deep those lie. Each is within a sphere whose radius is about 0.4 of its atom's shortest bond, so a change in that bond at the face changes the value by that alone.", "The cut isn't flat, but goes round some atoms.", "The cut breaks 12.3 Fe–O (1.93 Å), 9.2 Sr–O (2.60 Å) and 3.1 Cu–O (1.93 Å) bonds per nm², besides 9.2 Cu–O (2.71 Å) contacts, for the two new faces together.", "The slab's two sides differ, so its energy and stress are their means, and any pair of numbers is in the order of the terminations.", "The slab's atoms weren't shaken in DFT, so any distortion that orders the orbitals at the face may have been missed. In our tests with a U on six faces whose ions have a choice of orbitals, shaking lowered two surface energies, by 12 and 23%.", "The slab is bare and stoichiometric. A learned potential (PET-OMat) chose its cut and starting positions, from which r²SCAN relaxed it, with its middle held. A reconstruction may have been missed, and no other thickness was tried.", "The remaining notes are on the crystal's structure and ground state.", "r²SCAN binds monovalent Cu in oxides too weakly against divalent Cu and the metal, by about 0.1 eV for each Cu atom in our test against measurement. So it makes Cu₂O unstable against CuO and Cu, though the real one is stable.", "Without a U, r²SCAN can turn an insulating oxide or halide with moments into a metal.", "r²SCAN can give a metal moments that are too large, or that the real one lacks, and can choose the wrong order."], "caution": "Some of these results are doubtful; see the notes after them.", "values": {"mean_surface_energy_J_per_m2": 1.22, "work_function_eV": [6.39, 4.79], "mean_tensile_surface_stress_averaged_over_directions_N_per_m": 0.3, "outer_atoms_move_out_from_slab_middle_A": [{"O": -0.22}, {"O": 0.24}], "moment_within_spheres_of_topmost_atoms_μB": [{"Cu": 0.46, "Fe": 2.69}, {"Cu": 0.53, "Fe": {"least": 2.77, "greatest": 3.22}}], "their_moment_within_spheres_in_the_crystal_μB": [{"Cu": 0.5, "Fe": 3.16}, {"Cu": 0.5, "Fe": 3.16}]}, "structure": {"cell": {"a": 7.28}, "sites": [["Sr", "2a", 0, 0, 0], ["Cu", "6b", 0, 0.5, 0.5], ["Fe", "8c", 0.25, 0.25, 0.25], ["O", "24g", 0, 0.1817, 0.3078]], "relaxed_in": "r²SCAN", "starting_structure": "a calculated one from the Materials Project", "slab": {"atoms": 80, "thickness_A": 11.9, "surface_cell": {"a": 6.3, "b": 10.3, "gamma": 90.0}}}, "ground_state": {"method": "r²SCAN", "program": "dft", "energy_above_hull_meV_per_atom": 11, "magnetic_order": "ferrimagnetic"}, "notes_on_the_results": {"notes": ["In r²SCAN+U (U = 2.5 eV on Fe) the crystal is a metal. Here it's relaxed and cut without the U, which our slabs keep only for closed shells, or for magnets with a clear gap. The slab's d or f electrons may still have settled in other orbitals than the crystal's, which isn't checked directly.", "Another cut of this face gives 1.14 J/m², as the mean of its two sides."]}, "run_times": {"this_property": ["The learned potential PET-OMat, first guess at the structure, which DFT may not use (20 atoms): 11 s on 4 vCPUs (AMD EPYC).", "The learned potential PET-OMat, screening and relaxations of candidate slabs, 4 runs: from 86 s (at most 96 atoms, 1 face) to 5.2 min (at most 137 atoms, 5 faces) on 16 vCPUs, summing to 13 min.", "r²SCAN relaxation in a fixed cell, 3 runs (spin-polarised, cell with vacuum): from 96 s (40 atoms, 36 k-points, 6 steps) to 25 min (80 atoms, 24 k-points, 9 steps) on 16 vCPUs, summing to 29 min.", "r²SCAN relaxation in a fixed cell (80 atoms, 24 k-points, spin-polarised, cell with vacuum, 7 steps): 18 s on one H100 GPU.", "r²SCAN single point, 5 runs (spin-polarised): from 2.1 min (20 atoms, 1,152 k-points) to 6.6 min (80 atoms, 54 k-points, cell with vacuum) on 16 vCPUs (AMD EPYC), summing to 17 min.", "r²SCAN single point, 2 runs (spin-polarised): 8 s (20 atoms, 1,053 k-points) and 19 s (80 atoms, 54 k-points, cell with vacuum) on one H100 GPU.", "Together these used 16 vCPU-hours and 44 s of an H100.", "These runs were for 4 cuts of its faces together."]}}